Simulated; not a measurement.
{"material": "amorphous Y₆₆Ti₂₃Si₁₁ oxide", "family": "amorphous high-κ oxides", "design": {"base": "Y", "second": "Ti", "second_percent": 23, "third": "Si", "third_percent": 11, "fourth": null, "fourth_percent": 0, "nitrogen": 0}, "nominal_atomic_percent": {"O": 62.55, "Si": 4.12, "Ti": 8.61, "Y": 24.72}, "method": "One cell of this glass, which learned potentials quenched from the melt and DFT then relaxed. One cell's values scatter about the glass's. Springs kept the hot anions from pairing. So fast a quench leaves more disorder than a real glass has, and the composition may really crystallise or unmix. VASP then calculated the cells in r²SCAN+rVV10 at one k-point, without spin. A cell counts as relaxed if no force is over 0.15 eV/Å. A learned potential proposes how the ions follow a strain or a field, and directions in which it slides are pinned. That can leave one cell's modulus a fifth too high. The moduli are Voigt's averages, an upper bound. Neighbours are counted within 1.32 times the cation's usual distance to its three nearest anions, and their means are over the cations. The mean bond length averages each kind of bond's median. The formation energy is from the elements' crystals and molecules, whose runs had their own cutoff and k-meshes, with no correction. The electrons' responses are plain r²SCAN's. The spectrum is of independent electrons on a finer mesh, with the empty bands raised by HSE06's shift. Tauc's line is fitted where α is 30,000 to 200,000 per cm, and no gap is given where it ends well below the cells' lowest transitions. The index is at 633 nm, from ε∞ in a finite field, with that spectrum's dispersion.", "check_against_measurements": {"summary": "Against measurements on dense films and bulk glasses of oxides and oxynitrides, this method's mean error, and its root-mean-square error in a change, were: density 1% low and 5% (45 cases); Young's modulus 18% low and 21% (29 cases); index 1% high and 3% (34 cases); dielectric constant κ 3% low and 37% (76 cases); Tauc gap 13% low and 23% (31 cases, and 1 with no value). Over amorphous materials of all sorts, they were 1% high and 2% for 50 bond lengths, and 1% high and 13% for 53 coordination numbers. No formation energy or thermal conductivity was compared.", "properties": {"density": {"bar": "met", "least_change_taken_as_resolved": "12%"}, "Young's modulus": {"bar": "missed, with an error in a change of 21% (23% among films), against a bar of 11% and 64% for predicting no change", "least_change_taken_as_resolved": "26%"}, "refractive index": {"bar": "missed, with an error in a change of 4.1% among films, against a bar of 3.5% and 19% for predicting no change", "least_change_taken_as_resolved": "7%"}, "dielectric constant κ": {"bar": "missed, with an error in a change of 37% (45% among films), against a bar of 15% and 90% for predicting no change", "least_change_taken_as_resolved": "57%"}, "Tauc gap": {"bar": "missed, with an error in a change of 23%, against a bar of 9% and 39% for predicting no change", "least_change_taken_as_resolved": "26%"}, "mean bond length": {"bar": "missed, with an error in a change of 2.7% among films, against a bar of 2% and 22% for predicting no change", "least_change_taken_as_resolved": "4%"}, "mean coordination number": {"bar": "missed, with an error in a change of 13% (15% among films), against a bar of 10% and 69% for predicting no change", "least_change_taken_as_resolved": "17%"}}}, "atoms_in_the_cell": {"O": 60, "Si": 4, "Ti": 8, "Y": 24}, "density_g_per_cm3": 4.545, "youngs_modulus_gpa": 100.571, "mean_coordination": 5.944, "mean_bond_length_angstrom": 2.174, "formation_energy_ev_per_atom": -3.635, "static_dielectric_constant": 17.535, "refractive_index": 1.981, "tauc_gap_ev": 4.327, "bulk_modulus_gpa": 80.526, "shear_modulus_gpa": 38.925, "electronic_dielectric_constant": 3.797, "hse06_gap_between_levels_at_gamma_ev": 4.089, "failures": [], "structure_from_the_learned_potential": {"cubic_cell_side_angstrom": 10.962, "positions_angstrom": {"O": [[3.364, 6.842, 6.306], [3.247, 5.592, 9.392], [6.034, 6.622, 8.474], [10.658, 1.05, 3.028], [0.297, 9.062, 1.398], [4.288, 2.848, 9.856], [8.279, 1.876, 3.092], [3.919, 3.868, 7.361], [3.798, 9.747, 6.423], [8.194, 3.049, 5.666], [8.739, 3.731, 0.343], [1.921, 4.421, 5.221], [10.248, 10.876, 8.342], [2.148, 0.935, 3.995], [4.26, 0.362, 9.362], [6.52, 8.113, 5.572], [10.131, 3.054, 8.194], [6.129, 2.939, 1.732], [4.148, 4.996, 3.254], [5.978, 9.373, 8.78], [8.375, 5.646, 6.491], [10.006, 7.02, 2.409], [10.944, 2.121, 5.595], [6.207, 5.334, 0.283], [0.064, 5.603, 7.665], [0.697, 4.245, 2.992], [1.272, 10.419, 6.256], [9.22, 7.883, 4.765], [9.786, 10.671, 5.703], [1.277, 3.784, 9.909], [1.718, 10.702, 10.56], [2.997, 8.017, 1.193], [3.033, 1.857, 1.322], [7.896, 4.566, 3.072], [5.783, 8.178, 0.513], [1.584, 6.69, 3.737], [4.362, 10.565, 1.24], [9.424, 0.614, 0.396], [8.679, 9.809, 3.019], [3.348, 8.423, 8.713], [5.065, 1.212, 7.04], [6.215, 0.116, 4.171], [2.236, 1.75, 8.034], [8.397, 9.56, 10.271], [3.691, 9.569, 3.618], [6.038, 7.315, 3.004], [10.447, 5.33, 4.974], [4.346, 2.582, 4.445], [9.257, 8.239, 7.34], [0.711, 9.545, 3.853], [7.078, 0.088, 1.219], [0.589, 7.78, 6.279], [2.658, 5.023, 0.993], [6.286, 4.697, 5.442], [0.765, 8.876, 8.592], [7.412, 0.094, 7.098], [0.939, 6.223, 10.348], [7.053, 0.931, 9.779], [6.974, 3.781, 7.953], [9.04, 6.537, 10.091]], "Si": [[0.932, 5.301, 4.241], [7.478, 4.288, 6.528], [7.962, 0.031, 10.819], [2.132, 5.081, 10.431]], "Ti": [[9.079, 0.53, 2.297], [9.998, 6.719, 6.484], [6.091, 0.118, 8.33], [0.574, 0.419, 4.772], [4.01, 2.249, 8.095], [7.376, 4.25, 1.285], [10.578, 9.525, 7.122], [10.111, 8.549, 3.233]], "Y": [[5.383, 4.79, 9.181], [0.948, 3.492, 7.139], [10.679, 9.711, 10.336], [1.084, 6.947, 1.487], [5.062, 8.033, 7.166], [2.818, 3.268, 2.924], [1.829, 6.988, 8.147], [6.444, 2.759, 3.965], [4.632, 6.392, 1.638], [4.206, 0.386, 4.975], [9.192, 1.475, 7.14], [9.803, 3.264, 3.905], [4.153, 9.151, 10.548], [7.776, 9.792, 5.296], [2.369, 8.478, 5.039], [5.79, 9.471, 2.517], [4.082, 4.946, 5.411], [2.124, 1.823, 10.395], [9.977, 4.751, 9.705], [7.302, 7.634, 9.93], [5.207, 1.42, 0.462], [2.468, 10.346, 8.12], [7.469, 6.496, 4.344], [2.223, 10.317, 2.069]]}}, "structure_relaxed_by_dft": {"cubic_cell_side_angstrom": 10.945, "positions_angstrom": {"O": [[3.357, 6.826, 6.302], [3.278, 5.608, 9.405], [6.036, 6.598, 8.452], [10.627, 1.036, 3.037], [0.271, 9.039, 1.414], [4.255, 2.849, 9.856], [8.255, 1.879, 3.077], [3.881, 3.869, 7.365], [3.795, 9.728, 6.418], [8.186, 3.043, 5.657], [8.731, 3.759, 0.325], [1.912, 4.412, 5.231], [10.241, 10.853, 8.337], [2.144, 0.939, 3.983], [4.267, 0.356, 9.361], [6.496, 8.101, 5.542], [10.103, 3.071, 8.19], [6.108, 2.934, 1.715], [4.169, 4.977, 3.246], [5.979, 9.349, 8.764], [8.367, 5.637, 6.507], [9.993, 6.985, 2.414], [10.933, 2.114, 5.601], [6.213, 5.342, 0.28], [0.067, 5.609, 7.646], [0.696, 4.22, 2.993], [1.282, 10.401, 6.235], [9.206, 7.876, 4.753], [9.776, 10.661, 5.695], [1.287, 3.8, 9.843], [1.71, 10.658, 10.536], [2.985, 8.012, 1.201], [2.998, 1.824, 1.318], [7.88, 4.552, 3.069], [5.772, 8.161, 0.517], [1.599, 6.665, 3.734], [4.36, 10.544, 1.245], [9.422, 0.616, 0.396], [8.637, 9.785, 3.017], [3.349, 8.41, 8.695], [5.033, 1.205, 7.034], [6.205, 0.131, 4.167], [2.217, 1.736, 8.045], [8.379, 9.551, 10.248], [3.694, 9.556, 3.615], [6.051, 7.285, 2.982], [10.416, 5.328, 4.96], [4.327, 2.588, 4.46], [9.232, 8.252, 7.303], [0.708, 9.523, 3.85], [7.068, 0.09, 1.213], [0.589, 7.771, 6.258], [2.642, 4.989, 1.002], [6.281, 4.696, 5.438], [0.774, 8.855, 8.563], [7.393, 0.105, 7.073], [0.953, 6.232, 10.333], [7.047, 0.943, 9.752], [6.954, 3.755, 7.947], [9.083, 6.611, 10.03]], "Si": [[0.928, 5.283, 4.24], [7.47, 4.278, 6.526], [7.956, 0.047, 10.797], [2.142, 5.081, 10.414]], "Ti": [[9.049, 0.522, 2.294], [9.982, 6.715, 6.46], [6.077, 0.116, 8.315], [0.571, 0.424, 4.762], [3.989, 2.249, 8.096], [7.363, 4.247, 1.286], [10.569, 9.514, 7.099], [10.095, 8.542, 3.203]], "Y": [[5.383, 4.773, 9.181], [0.957, 3.485, 7.148], [10.651, 9.629, 10.307], [1.088, 6.923, 1.501], [5.057, 8.013, 7.155], [2.821, 3.253, 2.916], [1.844, 6.97, 8.126], [6.424, 2.759, 3.951], [4.63, 6.382, 1.628], [4.196, 0.39, 4.972], [9.179, 1.474, 7.146], [9.779, 3.246, 3.912], [4.148, 9.135, 10.534], [7.775, 9.77, 5.298], [2.373, 8.466, 5.028], [5.787, 9.452, 2.525], [4.076, 4.93, 5.404], [2.054, 1.819, 10.391], [9.971, 4.786, 9.674], [7.289, 7.629, 9.914], [5.184, 1.413, 0.45], [2.462, 10.334, 8.112], [7.468, 6.479, 4.328], [2.226, 10.3, 2.057]]}}, "run_times": ["melt and quench on the learned potential PET-MAD-S 1.6 (with VASP's single points, to correct its pressure), 6 runs (96 to 99 atoms): 4,141 to 8,368 s each on 4 vCPUs (AMD EPYC, Intel Xeon).", "r²SCAN+rVV10 relaxation in VASP, 6 runs (96 to 99 atoms): 220 to 1,738 s each on 16 vCPUs (AMD EPYC, Intel Xeon).", "r²SCAN response to a field in VASP, 4 runs (96 to 99 atoms): 1,074 to 2,203 s each on 16 vCPUs (AMD EPYC).", "r²SCAN+rVV10 force constants in VASP, 4 runs (96 to 99 atoms): 325 to 1,198 s each on 16 vCPUs (AMD EPYC).", "r²SCAN+rVV10 elastic constants in VASP, 6 runs (96 to 99 atoms): 727 to 1,375 s each on 16 vCPUs (AMD EPYC, Intel Xeon).", "HSE06 levels in VASP, 4 runs (96 to 99 atoms): 217 to 268 s each on 16 vCPUs (AMD EPYC, Intel Xeon).", "r²SCAN optical spectrum in VASP, 4 runs (96 to 99 atoms): 379 to 1,128 s each on 16 vCPUs (AMD EPYC, Intel Xeon)."]}